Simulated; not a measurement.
{"material": "amorphous Hf₅₅Zr₂₆Ti₁₉ oxide", "nominal_atomic_percent": {"Hf": 18.33, "O": 66.67, "Ti": 6.33, "Zr": 8.67}, "how_its_cells_were_made": "The learned potential PET-MAD-S 1.6 cooled 6 melts of about 100 atoms (starting temperature 4200 to 4500 K) at 92 to 300 K/ps, with its pressure corrected to DFT's, to 45% of their starting temperature, and then to 300 K in a few ps. VASP, in r²SCAN+rVV10 without spin, then relaxed each glass's atoms and volume at 0 K. Springs kept the hot anions from pairing. So fast a quench leaves more disorder than a real glass has, and the composition may really crystallise or unmix.", "cell": "Number 4 of 6. One cell's values scatter about the glass's.", "atoms_in_the_cell": {"Hf": 18, "O": 66, "Ti": 6, "Zr": 9}, "structure": {"method": "A learned potential's quench, last relaxed in r²SCAN+rVV10 by our DFT code.", "cubic_cell_side_angstrom": 10.646, "positions_angstrom": {"Hf": [[2.11, 8.76, 9.64], [8.57, 7.46, 0.19], [4.26, 6.65, 5.45], [2.58, 3.43, 5.9], [6.47, 0.56, 6.27], [1.25, 8.63, 4.88], [5.21, 6.58, 10.51], [9.29, 6.95, 5.87], [3.07, 0.72, 0.78], [7.06, 4.41, 5.88], [0.95, 5.57, 0.57], [6.86, 7.67, 8.06], [1.06, 2.87, 8.8], [4.79, 2.07, 3.87], [1.21, 2.78, 2.91], [4.85, 3.3, 8.76], [8.67, 1.86, 2.9], [6.34, 2.2, 0.92]], "O": [[4.7, 10.39, 7.13], [4.49, 4.97, 9.74], [6.41, 0.2, 0.35], [4.79, 0.05, 4.34], [2.92, 1.69, 2.57], [9.72, 9.12, 0.83], [1.43, 1.69, 10.46], [9.43, 0.86, 4.62], [4.35, 9.97, 1.8], [6.46, 1.3, 2.78], [9.81, 3.25, 9.59], [8.62, 3.47, 6.84], [3.51, 10.24, 9.7], [5.24, 6.05, 1.8], [6.22, 1.62, 8.24], [8.77, 8.26, 8.91], [1.49, 4.87, 9.36], [1.08, 7.52, 0.19], [3.27, 8.42, 5.3], [7.6, 3.52, 2.18], [0.18, 6.66, 2.26], [9.75, 5.82, 10.42], [7.05, 3.39, 9.99], [8.43, 0.95, 6.89], [2.44, 4.43, 1.62], [4.54, 1.94, 10.43], [9.84, 8.97, 6.06], [1.3, 2.2, 4.88], [5.02, 3.29, 2.13], [7.13, 10.06, 4.82], [10.54, 6.46, 7.39], [3.55, 7.63, 0.41], [10.52, 4.15, 1.73], [8.88, 0.53, 9.45], [5.33, 7.36, 6.87], [10.55, 9.23, 3.46], [9.76, 3.27, 3.97], [8.28, 7.89, 4.19], [10.63, 1.36, 2.2], [2.9, 5.48, 6.39], [8.21, 5.95, 1.66], [7.0, 8.17, 1.45], [0.34, 6.76, 4.8], [7.72, 6.21, 6.87], [8.66, 5.44, 4.54], [5.51, 8.38, 9.44], [3.75, 1.76, 5.69], [0.06, 1.5, 7.7], [0.49, 9.81, 9.09], [8.36, 10.36, 2.6], [2.1, 8.56, 3.0], [7.07, 9.69, 7.72], [5.54, 8.12, 3.56], [1.53, 9.98, 0.9], [3.42, 6.33, 3.52], [3.04, 2.92, 7.99], [5.64, 4.21, 7.19], [6.45, 2.44, 5.18], [0.84, 3.87, 6.93], [8.63, 1.85, 0.85], [3.77, 3.84, 4.25], [7.09, 6.44, 9.77], [2.3, 7.44, 8.2], [5.93, 5.59, 4.59], [1.72, 10.32, 5.82], [1.26, 4.56, 4.05]], "Ti": [[8.89, 9.75, 4.25], [10.37, 5.27, 3.57], [0.56, 8.49, 1.85], [1.49, 5.86, 7.72], [3.55, 10.45, 5.73], [3.94, 4.76, 2.59]], "Zr": [[6.32, 9.87, 2.6], [8.3, 2.29, 8.55], [9.46, 9.94, 7.95], [10.29, 0.46, 0.32], [10.11, 2.28, 5.89], [5.5, 10.41, 9.25], [8.7, 4.18, 0.58], [3.88, 7.99, 2.37], [7.06, 6.64, 3.15]]}}, "density": {"method": "The volume that VASP's r²SCAN+rVV10 gave after the learned potential's quench.", "known_error": "It was 4% from the measured density (root mean square) in 45 oxide glasses and dense films.", "g_per_cm3": 7.4}, "thermal_conductivity": {"method": "Calculated by the harmonic theory of Allen and Feldman, in r²SCAN+rVV10 without spin, by our plane-wave PAW DFT code. That relaxed the cell's atoms again at its volume, to 0.003 eV/Å, and found its force constants by perturbation theory, at 500 eV and Γ. They were interpolated to 4×4×4 wavevectors, with the long-ranged forces of the Born charges. A mode's diffusivity sums its couplings to the others by the heat flux, and we gave that sum's delta function a Gaussian's standard deviation of 1.2 meV, which is four spacings of the lower half of the modes. The modes have Bose–Einstein statistics, and the structure is frozen at every temperature. Anharmonicity, the long free paths of sound waves, any electrons' heat and a film's interfaces are left out.", "known_error": "It usually reads low, and it failed its check on films. For about 55 bulk oxide glasses at room temperature, it gave a median 0.8 of the measured value, and 0.65 to 1.1 for eight in ten. About a quarter of those were measured as diffusivities, which we multiplied by our own heat capacities. For 19 oxide and nitride films the median was 0.8 too, but that range was 0.5 to 1.6, and it predicted the changes between one laboratory's films no better than assuming none. In–Zn and In–Ga–Zn oxides read 0.45 to 0.75, and no oxide of Hf or Zr could be checked. Other temperatures are nearly unchecked, and the cold values can be much lower still, as Si₃N₄'s was at 100 K.", "at_300_k_w_per_m_k": 0.855, "along_x_y_and_z_at_300_k_w_per_m_k": [0.869, 0.879, 0.817], "by_temperature_w_per_m_k": {"100 K": 0.401, "150 K": 0.568, "200 K": 0.696, "250 K": 0.789, "300 K": 0.855, "400 K": 0.939, "500 K": 0.985, "600 K": 1.01}}, "dielectric_response": {"method": "Perturbation theory in r²SCAN+rVV10 by our DFT code, on a shifted 2×2×2 mesh, with the ions' part from the harmonic modes at Γ. One soft mode can dominate that part in a cell.", "known_error": "These weren't themselves checked against measurements. In 356 oxide cells both constants were a median 2% above those of a method in VASP, whose static constant erred by about 25% against measured oxides. That one was 1.6 to 1.8 times too high for five of nine films with much La or Zr, and only 0.4 to 0.6 of the four highest measured constants, those of Nb₂O₅, SrTa₂O₆, LaLuO₃ and a bismuth borate.", "electronic_dielectric_constant": 4.68, "static_dielectric_constant": 21.6, "mean_born_charges_e": {"Hf": 5.13, "O": -2.56, "Ti": 4.96, "Zr": 5.18}}, "notes_on_the_results": {"remarks": ["1 of the 6 melts showed Bragg peaks at first, and ended amorphous only when cooled again, faster."]}, "run_times": ["r²SCAN+rVV10 relaxation, perturbation theory with a field and Allen–Feldman sums in our DFT code (99 atoms): 684 s on 16 vCPUs (AMD EPYC)."]}